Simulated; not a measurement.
{"formula": "Zr3RhPt2In2Al", "space_group": "Amm2", "property": "relaxed structure and formation energy", "method": {"name": "r²SCAN", "program": "dft", "known_error": "On alloys and other crystals with few anions or none in our tests, it missed measured formation enthalpies by 0.05 eV per atom and volumes by 1.5% on average. Its competing phases and elements may have used any of our builds. Put on one zero, their energies agreed within 0.13 meV per atom in nine of ten, but about one magnetic run in fifty ended in another state."}, "notes": ["A learned potential took the relaxation's first steps, and DFT finished it. No distortion of lower symmetry was looked for, except any that an order of spins or orbitals brings, so the crystal may be unstable against one.", "The values with spin–orbit coupling rest on a further run, with no atom moved. All the others leave it out.", "The hull is built from a list of measured and predicted phases of these elements, in the same method. Most of those were relaxed by a learned potential and then loosely by DFT, which in a few left the potential's cell as it was.", "In our tests the cohesive energies of 22 transition metals missed by 0.4 eV per atom on average, and a compound carries its elements' errors in proportion.", "The states at the Fermi level are averaged over about 0.1 eV.", "A label such as Zr1 counts that element's sites, in the structure's order.", "Our list of phases has no other structure of this formula, so none was compared."], "values": {"formation_energy_eV_per_atom": -0.948, "energy_above_hull_meV_per_atom": 2, "cohesive_energy_eV_per_atom": 5.64, "band_gap_eV": 0.0, "states_at_fermi_level_per_eV_per_atom": 0.38, "unenhanced_sommerfeld_coefficient_mJ_per_K2_per_mol_of_atoms": 0.9, "density_g_per_cm3": 10.06, "volume_Å3_per_atom": 18.76, "magnetic_order": "none", "formation_energy_with_spin_orbit_eV_per_atom": -0.95, "band_gap_with_spin_orbit_eV": 0.0, "states_at_fermi_level_with_spin_orbit_per_eV_per_atom": 0.35, "dimensions_of_bonding": 3, "is_polar": true, "nearest_neighbours_Å": {"Rh–Al": 2.48, "Pt–Al": 2.67, "Rh–In": 2.72, "Zr–Pt": 2.77}, "neighbours": {"Zr1": "4 Pt at 2.85 Å, 2 Al at 3.01 Å, 4 In at 3.18 Å, 1 Rh at 3.19 Å and 2 Zr at 3.56 Å", "Zr2": "4 Pt (2 at 2.77 and 2 at 3.03 Å), 1 Rh at 2.83 Å, 2 Al at 3.10 Å, 4 In (2 at 3.11 and 2 at 3.16 Å) and 2 Zr at 3.56 Å", "Rh": "2 Al at 2.48 Å, 4 In at 2.72 Å and 3 Zr (2 at 2.83 and 1 at 3.19 Å)", "Pt": "1 Al at 2.67 Å, 6 Zr (2 at 2.77, 2 at 2.85 and 2 at 3.03 Å) and 2 In at 2.81 and 2.82 Å", "In": "2 Rh at 2.72 Å, 2 Pt at 2.81 and 2.82 Å and 6 Zr (2 at 3.11, 2 at 3.16 and 2 at 3.18 Å)", "Al": "2 Rh at 2.48 Å, 2 Pt at 2.67 Å and 6 Zr (2 at 3.01 and 4 at 3.10 Å)"}, "shortest_distances_of_other_pairs_Å": {"In–Al": 3.36, "In–In": 3.38, "Rh–Rh": 3.56, "Pt–Pt": 3.56, "Al–Al": 3.56}, "lowest_mixture_of_other_formulas": [{"formula": "Zr2Pt2In", "space_group": "P4_2/mnm", "share_of_atoms": 0.476, "formation_energy_eV_per_atom": -1.063, "structure_is_from": "our own calculations"}, {"formula": "Zr5Rh2In4", "space_group": "Pbam", "share_of_atoms": 0.175, "formation_energy_eV_per_atom": -0.647, "structure_is_from": "the Materials Project"}, {"formula": "RhAl", "space_group": "Pm-3m", "share_of_atoms": 0.159, "formation_energy_eV_per_atom": -1.167, "structure_is_from": "the Materials Project"}, {"formula": "ZrIn2", "space_group": "I4_1/amd", "share_of_atoms": 0.095, "formation_energy_eV_per_atom": -0.4, "structure_is_from": "the Materials Project"}, {"formula": "ZrPtAl", "space_group": "P-62c", "share_of_atoms": 0.095, "formation_energy_eV_per_atom": -1.139, "structure_is_from": "the Materials Project"}], "energy_above_that_mixture_meV_per_atom": 2}, "structure": {"cell": {"a": 3.564, "b": 12.901, "c": 7.345}, "sites": [["Zr", "2a", 0, 0, 0], ["Zr", "4d", 0, 0.194, 0.3875], ["Rh", "2a", 0, 0, 0.5661], ["Pt", "4e", 0.5, 0.1615, 0.1036], ["In", "4e", 0.5, 0.1311, 0.7254], ["Al", "2b", 0.5, 0, 0.3308]], "relaxed_in": "r²SCAN", "before_relaxation": {"source": "a calculated one from the Open Quantum Materials Database", "space_group": "Amm2", "cell": {"a": 3.589, "b": 12.947, "c": 7.374}, "sites": [["Zr", "2a", 0, 0, 0], ["Zr", "4d", 0, 0.1941, 0.3872], ["Rh", "2a", 0, 0, 0.5648], ["Pt", "4e", 0.5, 0.1615, 0.103], ["In", "4e", 0.5, 0.1311, 0.7249], ["Al", "2b", 0.5, 0, 0.3296]]}}, "notes_on_the_results": {"notes": ["The formation energy is relative to ω-Zr (lower in r²SCAN than its usual form), fcc Rh, fcc Pt, tetragonal In and fcc Al.", "No lower state came from starting with parallel spins."]}, "run_times": {"relaxation_and_ground_state": ["The learned potential PET-MAD, first guess at the structure, which DFT may not use (9 atoms): 14 s on 4 vCPUs (Intel Xeon).", "r²SCAN single point, 5 runs (9 atoms): from 12 s (180 k-points, light settings) to 30 s (540 k-points) on 4 vCPUs (AMD EPYC), summing to 1.9 min.", "r²SCAN relaxation, 2 runs (9 atoms): 16 s (210 k-points, 6 steps) and 20 s (540 k-points, 5 steps) on 16 vCPUs (AMD EPYC).", "r²SCAN single point with band energies (9 atoms, 256 k-points, bands at 215 k-points): 22 s on 16 vCPUs (AMD EPYC).", "r²SCAN single point with density of states (9 atoms, 128 k-points, 1,024-point k-mesh for the density of states): 14 s on 16 vCPUs (AMD EPYC).", "r²SCAN+SOC single point with density of states (9 atoms, 128 k-points, 1,024-point k-mesh for the density of states): 26 s on 16 vCPUs (AMD EPYC).", "Together these used 35 vCPU-minutes."]}}